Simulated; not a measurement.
{"material": "amorphous Ti₄₉Zr₃₇Hf₁₄ oxide", "family": "amorphous high-κ oxides", "design": {"base": "Ti", "second": "Hf", "second_percent": 14, "third": "Zr", "third_percent": 37, "fourth": null, "fourth_percent": 0, "nitrogen": 0}, "nominal_atomic_percent": {"Hf": 4.67, "O": 66.67, "Ti": 16.33, "Zr": 12.33}, "method": "One cell of this glass, which learned potentials quenched from the melt and DFT then relaxed. One cell's values scatter about the glass's. Springs kept the hot anions from pairing. So fast a quench leaves more disorder than a real glass has, and the composition may really crystallise or unmix. VASP then calculated the cells in r²SCAN+rVV10 at one k-point, without spin. A cell counts as relaxed if no force is over 0.15 eV/Å. A learned potential proposes how the ions follow a strain or a field, and directions in which it slides are pinned. That can leave one cell's modulus a fifth too high. The moduli are Voigt's averages, an upper bound. Neighbours are counted within 1.32 times the cation's usual distance to its three nearest anions, and their means are over the cations. The mean bond length averages each kind of bond's median. The formation energy is from the elements' crystals and molecules, whose runs had their own cutoff and k-meshes, with no correction. The electrons' responses are plain r²SCAN's. The spectrum is of independent electrons on a finer mesh, with the empty bands raised by HSE06's shift. Tauc's line is fitted where α is 30,000 to 200,000 per cm, and no gap is given where it ends well below the cells' lowest transitions. The index is at 633 nm, from ε∞ in a finite field, with that spectrum's dispersion.", "check_against_measurements": {"summary": "Against measurements on dense films and bulk glasses of oxides and oxynitrides, this method's mean error, and its root-mean-square error in a change, were: density 1% low and 5% (45 cases); Young's modulus 18% low and 21% (29 cases); index 1% high and 3% (34 cases); dielectric constant κ 3% low and 37% (76 cases); Tauc gap 13% low and 23% (31 cases, and 1 with no value). Over amorphous materials of all sorts, they were 1% high and 2% for 50 bond lengths, and 1% high and 13% for 53 coordination numbers. No formation energy or thermal conductivity was compared.", "properties": {"density": {"bar": "met", "least_change_taken_as_resolved": "12%"}, "Young's modulus": {"bar": "missed, with an error in a change of 21% (23% among films), against a bar of 11% and 64% for predicting no change", "least_change_taken_as_resolved": "26%"}, "refractive index": {"bar": "missed, with an error in a change of 4.1% among films, against a bar of 3.5% and 19% for predicting no change", "least_change_taken_as_resolved": "7%"}, "dielectric constant κ": {"bar": "missed, with an error in a change of 37% (45% among films), against a bar of 15% and 90% for predicting no change", "least_change_taken_as_resolved": "57%"}, "Tauc gap": {"bar": "missed, with an error in a change of 23%, against a bar of 9% and 39% for predicting no change", "least_change_taken_as_resolved": "26%"}, "mean bond length": {"bar": "missed, with an error in a change of 2.7% among films, against a bar of 2% and 22% for predicting no change", "least_change_taken_as_resolved": "4%"}, "mean coordination number": {"bar": "missed, with an error in a change of 13% (15% among films), against a bar of 10% and 69% for predicting no change", "least_change_taken_as_resolved": "17%"}}}, "known_limit": "In the comparison with measurements, five of nine films with much La or Zr had a calculated κ of 1.6 to 1.8 times the measured one, though two of LaLuO₃ had a third too little. So a rise in κ that comes from adding either may not be real.", "atoms_in_the_cell": {"Hf": 5, "O": 66, "Ti": 16, "Zr": 12}, "density_g_per_cm3": 5.539, "youngs_modulus_gpa": 119.474, "mean_coordination": 6.273, "mean_bond_length_angstrom": 2.054, "formation_energy_ev_per_atom": -3.484, "bulk_modulus_gpa": 122.897, "shear_modulus_gpa": 44.647, "failures": [], "structure_from_the_learned_potential": {"cubic_cell_side_angstrom": 10.456, "positions_angstrom": {"Hf": [[4.607, 7.895, 5.513], [7.603, 8.299, 7.823], [10.279, 0.84, 3.482], [2.519, 0.101, 5.565], [2.418, 3.286, 3.985]], "O": [[6.719, 0.624, 4.523], [8.478, 3.577, 6.615], [6.534, 8.068, 5.894], [9.756, 1.631, 7.007], [4.423, 1.759, 7.7], [3.732, 4.514, 5.161], [5.78, 4.032, 7.701], [2.301, 1.736, 10.177], [2.119, 5.065, 2.748], [6.519, 5.403, 5.541], [8.929, 9.948, 3.651], [1.02, 4.535, 4.992], [3.634, 9.15, 4.2], [3.73, 9.918, 9.771], [4.498, 3.348, 3.02], [0.066, 0.803, 9.583], [6.545, 3.823, 10.323], [3.744, 6.952, 9.634], [1.866, 1.099, 7.341], [9.844, 7.296, 4.496], [1.025, 7.354, 2.182], [2.716, 10.002, 1.535], [4.888, 1.579, 0.404], [0.786, 9.487, 6.062], [10.032, 3.972, 2.019], [6.627, 6.178, 0.517], [9.043, 4.833, 4.379], [0.608, 3.221, 8.72], [8.988, 3.016, 10.317], [2.089, 2.423, 2.205], [9.939, 8.105, 7.645], [1.951, 4.275, 0.316], [8.765, 7.275, 9.628], [8.905, 2.082, 4.491], [2.0, 7.096, 5.135], [0.911, 2.099, 4.745], [5.928, 2.996, 5.209], [3.544, 7.6, 1.924], [6.837, 7.968, 3.295], [8.504, 8.829, 1.305], [4.087, 3.627, 9.499], [1.42, 10.106, 3.775], [7.477, 1.84, 8.192], [8.322, 9.926, 6.646], [6.718, 5.396, 2.962], [10.214, 1.131, 1.565], [0.921, 6.124, 7.205], [7.59, 0.639, 1.057], [4.707, 6.515, 3.975], [7.113, 2.873, 2.532], [5.691, 8.802, 8.41], [2.815, 3.871, 7.229], [3.524, 1.846, 5.134], [3.866, 6.634, 6.933], [8.454, 6.577, 6.623], [5.207, 0.537, 2.642], [5.727, 8.954, 1.17], [8.534, 9.777, 9.096], [4.304, 5.248, 1.089], [0.331, 9.19, 0.54], [3.649, 9.304, 6.739], [9.067, 6.237, 1.927], [0.654, 6.5, 10.113], [1.627, 9.247, 8.716], [6.582, 6.398, 8.303], [8.919, 4.869, 8.559]], "Ti": [[0.412, 7.663, 5.971], [5.895, 2.03, 3.53], [7.388, 5.146, 7.231], [5.389, 4.807, 4.175], [1.686, 10.206, 10.195], [9.217, 2.957, 8.445], [4.467, 3.078, 6.47], [9.839, 3.437, 5.296], [3.94, 8.586, 8.558], [2.318, 2.469, 8.403], [2.479, 5.618, 6.3], [9.056, 10.394, 0.315], [2.354, 8.741, 2.845], [9.717, 7.583, 0.801], [10.051, 6.398, 8.638], [4.527, 10.294, 1.038]], "Zr": [[7.813, 1.309, 6.135], [7.822, 6.722, 4.586], [0.488, 2.788, 0.549], [7.913, 4.367, 1.384], [7.182, 9.894, 2.684], [5.801, 2.323, 9.198], [3.612, 3.204, 1.016], [5.549, 7.005, 1.964], [5.273, 5.419, 9.573], [10.271, 10.215, 7.799], [0.23, 5.644, 3.235], [2.405, 6.194, 0.87]]}}, "structure_relaxed_by_dft": {"cubic_cell_side_angstrom": 10.452, "positions_angstrom": {"Hf": [[4.572, 7.879, 5.509], [7.574, 8.283, 7.81], [10.29, 0.853, 3.475], [2.53, 0.112, 5.558], [2.432, 3.302, 3.981]], "O": [[6.729, 0.631, 4.508], [8.49, 3.581, 6.605], [6.504, 8.043, 5.889], [9.753, 1.625, 7.009], [4.435, 1.76, 7.703], [3.751, 4.518, 5.166], [5.778, 4.03, 7.696], [2.297, 1.732, 10.176], [2.121, 5.065, 2.749], [6.53, 5.388, 5.537], [8.936, 9.962, 3.646], [1.037, 4.552, 5.001], [3.631, 9.151, 4.198], [3.72, 9.905, 9.776], [4.483, 3.347, 3.02], [0.064, 0.797, 9.574], [6.528, 3.812, 10.331], [3.741, 6.948, 9.637], [1.882, 1.104, 7.338], [9.846, 7.294, 4.524], [1.018, 7.356, 2.184], [2.692, 10.011, 1.54], [4.877, 1.561, 0.414], [0.789, 9.507, 6.054], [10.024, 3.981, 2.026], [6.634, 6.167, 0.521], [9.046, 4.841, 4.391], [0.615, 3.205, 8.729], [8.987, 3.032, 10.312], [2.078, 2.427, 2.205], [9.954, 8.089, 7.628], [1.955, 4.276, 0.31], [8.76, 7.272, 9.619], [8.913, 2.087, 4.489], [2.033, 7.11, 5.131], [0.925, 2.109, 4.741], [5.93, 2.988, 5.21], [3.545, 7.615, 1.924], [6.83, 7.985, 3.299], [8.494, 8.84, 1.299], [4.082, 3.605, 9.492], [1.429, 10.109, 3.771], [7.479, 1.853, 8.188], [8.302, 9.923, 6.647], [6.728, 5.406, 2.969], [10.204, 1.131, 1.555], [0.927, 6.126, 7.199], [7.573, 0.653, 1.01], [4.718, 6.506, 3.971], [7.092, 2.871, 2.542], [5.676, 8.794, 8.405], [2.814, 3.867, 7.223], [3.539, 1.847, 5.128], [3.856, 6.617, 6.951], [8.422, 6.588, 6.638], [5.207, 0.507, 2.647], [5.734, 8.946, 1.151], [8.542, 9.744, 9.085], [4.307, 5.245, 1.089], [0.33, 9.183, 0.526], [3.643, 9.302, 6.736], [9.06, 6.252, 1.937], [0.649, 6.5, 10.109], [1.63, 9.232, 8.705], [6.572, 6.39, 8.31], [8.914, 4.868, 8.548]], "Ti": [[0.443, 7.682, 5.965], [5.875, 2.013, 3.532], [7.38, 5.138, 7.233], [5.41, 4.793, 4.171], [1.682, 10.202, 10.188], [9.223, 2.953, 8.441], [4.478, 3.084, 6.474], [9.843, 3.443, 5.29], [3.918, 8.581, 8.554], [2.331, 2.464, 8.408], [2.472, 5.602, 6.31], [9.044, 10.398, 0.287], [2.343, 8.734, 2.854], [9.707, 7.589, 0.8], [10.045, 6.398, 8.635], [4.511, 10.265, 1.048]], "Zr": [[7.815, 1.317, 6.13], [7.812, 6.733, 4.586], [0.487, 2.795, 0.554], [7.894, 4.37, 1.381], [7.19, 9.896, 2.67], [5.8, 2.299, 9.213], [3.608, 3.194, 1.021], [5.553, 7.006, 1.962], [5.268, 5.41, 9.572], [10.258, 10.199, 7.791], [0.224, 5.642, 3.235], [2.405, 6.189, 0.867]]}}, "run_times": ["melt and quench on the learned potential PET-MAD-S 1.6 (with VASP's single points, to correct its pressure), 6 runs (99 to 102 atoms): 6,133 to 7,364 s each on 4 vCPUs (AMD EPYC, Intel Xeon).", "r²SCAN+rVV10 relaxation in VASP, 6 runs (99 to 102 atoms): 441 to 1,851 s each on 16 vCPUs (AMD EPYC).", "r²SCAN response to a field in VASP, 4 runs (99 to 102 atoms): 1,645 to 2,936 s each on 16 vCPUs (AMD EPYC).", "r²SCAN+rVV10 force constants in VASP, 4 runs (99 to 102 atoms): 589 to 984 s each on 16 vCPUs (AMD EPYC, Intel Xeon).", "r²SCAN+rVV10 elastic constants in VASP, 6 runs (99 to 102 atoms): 1,092 to 1,875 s each on 16 vCPUs (AMD EPYC).", "HSE06 levels in VASP, 4 runs (99 to 102 atoms): 344 to 406 s each on 16 vCPUs (AMD EPYC).", "r²SCAN optical spectrum in VASP, 4 runs (99 to 102 atoms): 847 to 1,215 s each on 16 vCPUs (AMD EPYC)."]}